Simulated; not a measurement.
{"formula": "Sr12RhAu6", "space_group": "R-3", "property": "electric field gradients and quadrupole couplings", "method": {"name": "r²SCAN", "program": "dft", "known_error": "These runs use's own PAW data, which differ from the ground state's."}, "notes": ["The gradients are for atoms at rest. Vzz is the tensor's principal value of largest size. A coupling is the size of eQVzz/h, for the isotope's tabulated quadrupole moment Q (Stone, IAEA, INDC(NDS)-0833, 2021). A site's number counts its element's sites in the structure's order.", "Spin–orbit coupling is left out, which can move the gradients at and beside Au. In our tests it moved some heavy elements' by next to nothing, and Bi's in Bi₂Se₃ by over half."], "caution": "Some of these results are doubtful; see the notes after them.", "values": {"sites": {"Sr1": {"Vzz_1e21_V_per_m2": -2.21, "asymmetry": 0.66, "isotope": "87Sr", "quadrupole_coupling_size_MHz": 16.3, "highest_NQR_line_MHz": 2.62}, "Sr2": {"Vzz_1e21_V_per_m2": -3.22, "asymmetry": 0.71, "isotope": "87Sr", "quadrupole_coupling_size_MHz": 23.7, "highest_NQR_line_MHz": 3.79}, "Rh": {"Vzz_1e21_V_per_m2": -2.37, "asymmetry": 0.0}, "Au": {"Vzz_1e21_V_per_m2": -11.6, "asymmetry": 0.68, "Vzz_axis": "at 77° to its shortest bond (to Sr)", "isotope": "197Au", "quadrupole_coupling_size_MHz": 153, "highest_NQR_line_MHz": 82.4}}}, "structure": {"cell": {"a": 13.825, "c": 12.866}, "sites": [["Sr", "18f", 0.0277, 0.2144, 0.3925], ["Sr", "18f", 0.0381, 0.1956, 0.8826], ["Rh", "3a", 0, 0, 0], ["Au", "18f", 0.0445, 0.2649, 0.6451]], "relaxed_in": "r²SCAN", "starting_structure": "a calculated one from the Alexandria database"}, "ground_state": {"method": "r²SCAN", "program": "dft", "energy_above_hull_meV_per_atom": 33, "magnetic_order": "none"}, "notes_on_the_results": {"notes": ["By Löwdin's projections in the DFT code, Au's d orbitals hold 9.70 electrons, and dxy + dx²−y² − (dxz + dyz)/2 − dz² is −0.01, with z along the axis of Vzz. These counts move charge from anions to cations, so they compare only between sites with like neighbours, and to about 0.03 electron. A positive imbalance makes Vzz more positive, but uneven p orbitals, which aren't counted, often outweigh it.", "The gradient at Au is less sure than the known error says. Those of linear gold(I) were 11 to 38% too small, and those of square-planar gold(III) up to 1.9 mm/s off, most of all where the measured one is near zero.", "At Sr1, Sr2 and Rh, a coarser mesh of k-points may change the gradient by up to a quarter, or by 0.04 × 10²¹ V/m² where it is small."]}, "run_times": {"this_property": ["r²SCAN single point with electric field gradients (19 atoms, 7×7×7 k-mesh): 87 s on 16 vCPUs (Intel Xeon).", "r²SCAN single point with electric field gradients on a coarser k-mesh as a check (19 atoms, 162 k-points): 2.0 min on 4 vCPUs (Intel Xeon).", "r²SCAN single point (19 atoms, 162 k-points): 17 s on 16 vCPUs (AMD EPYC).", "Together these used 36 vCPU-minutes."]}}